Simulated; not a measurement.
{"formula": "CaGeSe2", "space_group": "Pm", "property": "Bader charges", "method": {"name": "r²SCAN+rVV10, with Bader's analysis of the density", "program": "our DFT code", "known_error": "In our tests on over 100 crystals, our DFT code's and VASP's mean charges of an element differed by 0.01 e in the median, and by about 0.3 e at most, in perchlorates, where our DFT code's match a calculation with all the electrons."}, "notes": ["Sites are numbered by element in the order of the structure's list, and are given only where an element's atoms differ by 0.05 e or more.", "A Bader charge is not an oxidation state: in a salt it's usually smaller, and in an alloy it also counts how the atoms share the space.", "Our own script averages the atoms' charges, and gives any maximum of the density on a bond between two like atoms of a non-metal or metalloid to those atoms."], "caution": "The crystal's structure or ground state is in some doubt; see the notes after the results.", "values": {"mean_charges_e": {"Ca": 1.5, "Ge": 0.68, "Se": -1.09}, "charges_of_unlike_sites_e": {"Se1": -0.96, "Se2": -1.22}, "mean_basin_volumes_Å3": {"Ca": 13.7, "Ge": 20.2, "Se": 33.1}}, "structure": {"cell": {"a": 4.203, "b": 4.056, "c": 5.879, "beta": 91.19}, "sites": [["Ca", "1a", 0, 0, 0], ["Ge", "1b", 0.4433, 0.5, 0.5369], ["Se", "1a", 0.0406, 0, 0.5036], ["Se", "1b", 0.4957, 0.5, 0.9758]], "relaxed_in": "r²SCAN+rVV10", "starting_structure": "a calculated one from the Alexandria database"}, "ground_state": {"method": "r²SCAN+rVV10", "program": "our DFT code", "energy_above_hull_meV_per_atom": 37, "magnetic_order": "none"}, "notes_on_the_results": {"notes": ["The remaining notes are on the crystal's structure and ground state.", "At its size, the gap in r²SCAN+rVV10 is typically 20 to 40% too narrow, by our tests, and can be under half the real one."]}, "run_times": {"this_property": ["Our DFT code, r²SCAN+rVV10 single point with Bader charges (4 atoms, 392 k-points): 18 s on 4 vCPUs (AMD EPYC)."]}}